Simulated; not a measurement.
{"formula": "PaSn2Br8", "space_group": "C2/m", "property": "effective masses", "method": {"name": "r²SCAN+rVV10 without spin–orbit coupling or phonons, as the bare bands' conductivity masses, averaged over each edge's carriers at 300 K", "program": "The DFT code and BoltzTraP2 26.3.1"}, "notes": ["A carrier's mass is the harmonic mean over directions.", "The distance to the next band is the least at one k-point, among the states within 0.1 eV of the edge.", "A density-of-states mass is that of one band with both spins which would hold as many carriers.", "The moments are held in their order, which a real crystal may have lost at 300 K. Another order, even of nearly the same energy, can halve or double a heavy mass.", "Values are capped at 50 mₑ. A heavier mass is only rough, and the interpolation's noise can make it far too light.", "In reality an actinide's 5f bands are much changed by spin–orbit coupling and by correlation, which are left out, so the figures for any edge that is made of them are only a rough guide.", "Coordinates of k are in the reciprocal axes of the conventional cell.", "The remaining notes are on the crystal's structure and ground state.", "Few compounds of Pa have been made, so a missing competing phase is likelier than usual.", "A partly filled 5f shell has several states in r²SCAN, and a calculation can end in one that is up to 0.1 eV per atom above the lowest, with another gap and another ranking of the magnetic orders.", "r²SCAN puts the filled 5f levels of protactinium too high and the empty ones too low, so the real gap may be much wider than r²SCAN's, as it was by 1.5 to 2 eV in our tests of three dioxides.", "With spin–orbit coupling a gap in r²SCAN+rVV10 is usually too narrow, so it needn't be nearer the real one than the gap without.", "r²SCAN+rVV10 can choose the wrong magnetic order, or give one to a crystal that really has none."], "caution": "Some of these results are doubtful; see the notes after them.", "structure": {"cell": {"a": 13.406, "b": 7.217, "c": 8.008, "beta": 91.34}, "sites": [["Pa", "2a", 0, 0, 0], ["Sn", "4i", 0.1349, 0, 0.4985], ["Br", "4i", 0.194, 0, 0.8834], ["Br", "4i", 0.3133, 0, 0.384], ["Br", "8j", 0.0571, 0.2584, 0.2479]], "relaxed_in": "r²SCAN+rVV10", "starting_structure": "a calculated one from the Alexandria database"}, "values": {"electron_mass_mₑ": 27, "electron_masses_by_direction_mₑ": {"along b": 12, "at 10° from [101]": "over 50", "at 20° from c": "over 50"}, "electron_density_of_states_mass_mₑ": 7.9, "effective_density_of_conduction_states_at_300_K_per_cm3": 5.6e+20, "conduction_bottom_at": "zone-boundary point k = (0, 0, 0.5)", "distance_to_the_next_conduction_band_of_its_spin_eV": 0.01, "distance_to_the_conduction_bottom_of_the_other_spin_eV": 0.16, "hole_mass_mₑ": "over 50", "hole_masses_by_direction_mₑ": {"at 25° from [10−1]": "over 50", "along b": "over 50", "at 3° from [101]": "over 50"}, "hole_density_of_states_mass_mₑ": 19, "effective_density_of_valence_states_at_300_K_per_cm3": 2.2e+21, "valence_top_at": "zone-boundary point k = (0.5, 0.5, 0)", "distance_to_the_next_valence_band_of_its_spin_eV": 1.68, "distance_to_the_valence_top_of_the_other_spin_eV": 1.68}, "ground_state": {"method": "r²SCAN+rVV10", "program": "dft", "energy_above_hull_meV_per_atom": 60, "magnetic_order": "ferromagnetic", "kind_of_order_is_decided_in_this_method": false}, "notes_on_the_results": {"notes": ["Electrons, whose edge lies at the zone-boundary point k = (0, 0, 0.5): 11.8 mₑ along b, 64 at 10° from [101] and 80 at 20° from c, with a harmonic mean of 26.6. Their density-of-states mass, that of one band with both spins which would hold as many carriers as all their valleys do, is 7.92 mₑ. At the edge's own wavevector, the next band of its spin lies 0.24 eV higher. Among the states within 0.1 eV of the edge, that vertical distance falls to about 0.01 eV. The other spin's edge lies about 0.16 eV higher.", "Holes, whose edge lies at the zone-boundary point k = (0.5, 0.5, 0): 520 mₑ at 25° from [10−1], 870 along b and 2500 at 3° from [101], with a harmonic mean of 860. Their density-of-states mass, that of one band with both spins which would hold as many carriers as all their valleys do, is 19.5 mₑ. At the edge's own wavevector, the next band of its spin lies 1.68 eV lower. Among the states within 0.1 eV of the edge, that vertical distance is no smaller. The other spin's edge lies about 1.68 eV lower.", "HSE06 puts the conduction bottom at zone-boundary point k = (0.5, 0.5, 0), so the electrons' masses may differ from these.", "The gap of these bands, 1.17 eV, is well under HSE06's, 2.95, so their edges may be other states than the real ones, or have other shapes.", "The remaining notes are on the crystal's structure and ground state.", "The ground state's moments on protactinium are the spins alone, without the orbital moments that spin–orbit coupling brings. The real moments on protactinium, and their order, may be quite different, or they may vanish.", "The magnetic order is undecided, since the lowest states are too close to rank with confidence. The spins lie 7.2 Å or more apart and hardly couple, so they would be paramagnetic at all but the lowest temperatures."], "on_the_method": {"known_error": "We have no test on magnets or on bands as narrow as its electrons' and holes', whose masses depend strongly on the functional, and whose real carriers often hop as small polarons."}}, "run_times": {"this_property": ["r²SCAN+rVV10 single point with band energies, 5 runs (11 atoms, 144 k-points, spin-polarised): from 9 s (bands at 1 k-point) to 47 s (bands at 320 k-points) on 16 vCPUs, summing to 1.9 min.", "BoltzTraP2, band interpolation and Boltzmann transport (11 atoms, 9 bands, 262 irreducible k-points): 5 s on 4 vCPUs (Intel Xeon).", "Together these used 32 vCPU-minutes."]}}